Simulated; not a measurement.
{"formula": "Al2S3", "space_group": "I4_1/amd", "property": "point defect", "of": {"defect": "Mn on Al's site", "site": ["Al", "8e", 0, 0.25, 0.2047]}, "method": {"name": "HSE06 supercell at one k-point, with the atoms held where r²SCAN left them after a search in PBEsol, and corrected for its size", "program": "VASP 6.6.1, with our DFT code for the band gap and the permittivities, and pydefect 0.10.1 for the correction", "known_error": "Twelve levels of V to Ni in five semiconductors, none an oxide or halide, lay 0.2 eV too near the valence band on average and up to 0.75."}, "notes": ["VASP then ran HSE06 on four of the defect's structures and on the perfect cell, with the atoms held. Those are the states that were stable in r²SCAN or might become so, with any other spin that lay lowest in PBEsol but that neither of the two could hold, and the hybrid hasn't tested any other charge. The valence-band top is the perfect cell's highest level, moved by r²SCAN's step from its k-point to the true top, and the gap of 2.6 eV is HSE06's by our DFT code.", "Where Mn has a partly filled d or f shell, its levels are less sure, since its structures and spins come from semilocal functionals, and a hybrid too can misplace such a shell.", "Only the nearest neighbours are listed, so longer bonds may be left out.", "The remaining notes are on the crystal's structure and ground state.", "The gap in r²SCAN is typically 20 to 30% too narrow, by our tests."], "caution": "Some of these results are doubtful; see the notes after them.", "structure": {"origin_choice": 2, "cell": {"a": 7.049, "c": 29.966}, "sites": [["Al", "8c", 0, 0, 0], ["Al", "8e", 0, 0.25, 0.2047], ["Al", "16h", 0, 0.0204, 0.6683], ["S", "16h", 0, 0.0072, 0.7496], ["S", "16h", 0, 0.013, 0.078], ["S", "16h", 0, 0.0192, 0.4131]], "relaxed_in": "r²SCAN", "starting_structure": "a calculated one from the Materials Project"}, "values": {"host_band_gap_eV": 2.59, "stable_charges": [0, -1], "further_charges_may_be_stable": true, "transition_levels": [{"charges": "0/-1", "above_valence_band_eV": null, "below_conduction_band_eV": null}]}, "ground_state": {"method": "r²SCAN", "program": "our DFT code", "energy_above_hull_meV_per_atom": 0, "magnetic_order": "none"}, "notes_on_the_results": {"notes": ["Charges from +4 to −4 were calculated, in a supercell of 80 atoms whose images lie 10.0 Å apart. There, at one mean-value k-point, away from Γ, VASP relaxed 47 defect structures with PBEsol, and then, with r²SCAN, the best at each charge that the defect held. A relaxation stops, often at its first step in the second functional, once it is predicted to gain under 4 meV more in the first or 8 meV in the second, and that gain is counted. One that runs out of steps may have up to 50 meV left. The size correction (after Kumagai and Oba) uses a static permittivity of 10.2 to 10.7 by axis. Of three sites it is on the one that is lowest at a charge of +4, by 0.03 and 0.29 eV in PBEsol. Its other charges were started only there, and on another site its levels may differ.", "As the Fermi level rises through the gap, the defect's charge goes from 0 to −1. (0/−1) isn't settled: at a charge of 0, a further hole may well be held like the one before it, but this method can't show by how much. It isn't known whether the defect can turn positive.", "Counting from the valence-band top, the study from r²SCAN's energies, in the same gap, has (0/−1) not settled.", "At a charge of −1, with five unpaired electrons and 98% of the atoms' spin on one Mn, it has 4 S at 2.38 Å, where Al had 4 S at 2.27 Å.", "In HSE06 some of the charge is in a band at a charge of +1, 0 and −4, so those are left out.", "These further numbers aren't settled. A state at a charge of 0 isn't counted, since some of the charge is in a band. If it is counted, then by HSE06's own states, at +1, 0, −1 and −4, (0/−1) lies 0.16 eV above the valence-band top. The energy of so spread a hole depends on the cell. At its one k-point, the perfect crystal's highest filled level lies 0.04 eV below the valence-band top, and the hole gains up to 0.09 eV by exchange with itself.", "HSE06 often makes so wide a gap too narrow, by a few tenths of an eV or, in the widest, by over 2 eV, so levels may lie further from one edge or both than is given, and one just inside the true gap may be missed."]}, "run_times": {"this_property": ["Our DFT code, r²SCAN single point (40 atoms, 25 k-points): 17 s on 4 vCPUs (AMD EPYC).", "Our DFT code, HSE06 single point with band energies (40 atoms, 25 k-points, bands at 1 k-point): 2.5 min on 32 vCPUs (AMD EPYC).", "Our DFT code, r²SCAN single point with band energies (40 atoms, 25 k-points, bands at 4 k-points): 9 s on 16 vCPUs (AMD EPYC).", "Our DFT code, r²SCAN DFPT Γ-point phonons, permittivity and Born charges with their ground state (40 atoms, 25 k-points, further k-points of its own for the field's response): 2.0 min on 16 vCPUs (AMD EPYC).", "pydefect, finite-size charge corrections, 53 runs: 2 to 8 s each on 4 vCPUs, summing to 2.6 min.", "Its runs, timed or not, include those on the perfect crystal, and the semilocal search for the defect's structures."]}}